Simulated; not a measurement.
{"formula": "LaPtGaN", "space_group": "P4/nmm", "property": "relaxed structure and formation energy", "method": {"name": "r²SCAN", "program": "dft", "known_error": "On compounds other than oxides and halides in our tests, it missed measured formation enthalpies by 0.06 eV per atom and volumes by 1.6% on average. Its competing phases and elements may have used any of our builds. Put on one zero, their energies agreed within 0.13 meV per atom in nine of ten, but about one magnetic run in fifty ended in another state."}, "notes": ["A learned potential took the relaxation's first steps, and DFT finished it. No distortion of lower symmetry was looked for, except any that an order of spins or orbitals brings, so the crystal may be unstable against one.", "The values with spin–orbit coupling rest on a further run, with no atom moved. All the others leave it out.", "The hull is built from a list of measured and predicted phases of these elements, in the same method. Most of those were relaxed by a learned potential and then loosely by DFT, which in a few left the potential's cell as it was.", "In our tests the cohesive energies of 22 transition metals missed by 0.4 eV per atom on average, and a compound carries its elements' errors in proportion.", "The states at the Fermi level are averaged over about 0.1 eV.", "The formation energy is relative to double hcp La, fcc Pt, α-Ga and N₂ molecules.", "Our list of phases has no other structure of this formula, so none was compared."], "values": {"formation_energy_eV_per_atom": -1.146, "energy_above_hull_meV_per_atom": 10, "cohesive_energy_eV_per_atom": 5.46, "band_gap_eV": 0.0, "states_at_fermi_level_per_eV_per_atom": 0.29, "unenhanced_sommerfeld_coefficient_mJ_per_K2_per_mol_of_atoms": 0.69, "density_g_per_cm3": 9.82, "volume_Å3_per_atom": 17.65, "magnetic_order": "none", "formation_energy_with_spin_orbit_eV_per_atom": -1.137, "band_gap_with_spin_orbit_eV": 0.0, "states_at_fermi_level_with_spin_orbit_per_eV_per_atom": 0.29, "dimensions_of_bonding": 3, "is_polar": false, "nearest_neighbours_Å": {"Ga–N": 1.93, "La–N": 2.34, "Pt–Ga": 2.49}, "neighbours": {"La": "5 N (1 at 2.34 and 4 at 2.82 Å), 4 Ga at 3.27 Å, 4 Pt at 3.74 Å and 8 La (4 at 3.82 and 4 at 3.98 Å)", "Pt": "4 Ga at 2.49 Å and 4 Pt at 2.81 Å", "Ga": "1 N at 1.93 Å, 4 Pt at 2.49 Å and 4 La at 3.27 Å", "N": "1 Ga at 1.93 Å and 5 La (1 at 2.34 and 4 at 2.82 Å) [NGaLa₅ octahedron, uneven bonds, angles 85 to 95°]"}, "shortest_distances_of_other_pairs_Å": {"Ga–Ga": 3.98}, "lowest_mixture_of_other_formulas": [{"formula": "LaPt2Ga2", "space_group": "P4/nmm", "share_of_atoms": 0.417, "formation_energy_eV_per_atom": -1.074, "structure_is_by_analogy": true}, {"formula": "La2PtN2", "space_group": "I4/mmm", "share_of_atoms": 0.417, "formation_energy_eV_per_atom": -1.439, "structure_is_from": "Alexandria"}, {"formula": "GaN", "space_group": "P6_3mc", "share_of_atoms": 0.167, "formation_energy_eV_per_atom": -0.653, "structure_is_from": "the Materials Project"}], "energy_above_that_mixture_meV_per_atom": 10}, "structure": {"origin_choice": 2, "cell": {"a": 3.976, "c": 8.933}, "sites": [["La", "2c", 0.25, 0.25, 0.3549], ["Pt", "2a", 0.75, 0.25, 0], ["Ga", "2c", 0.25, 0.25, 0.8331], ["N", "2c", 0.25, 0.25, 0.6172]], "relaxed_in": "r²SCAN", "before_relaxation": {"source": "a calculated one from the Alexandria database", "space_group": "P4/nmm", "origin_choice": 2, "cell": {"a": 3.99, "c": 9.03}, "sites": [["La", "2c", 0.25, 0.25, 0.3571], ["Pt", "2a", 0.75, 0.25, 0], ["Ga", "2c", 0.25, 0.25, 0.8306], ["N", "2c", 0.25, 0.25, 0.6151]]}}, "notes_on_the_results": {"notes": ["Through its 5 N, La shares edges with 8 La, and corners with 4 La (La–N–La 170°). That count leaves out Pt and Ga.", "No lower state came from starting with parallel spins."]}, "run_times": {"relaxation_and_ground_state": ["The learned potential PET-MAD, first guess at the structure, which DFT may not use (8 atoms): 15 s on 4 vCPUs (AMD EPYC).", "r²SCAN single point, 5 runs (8 atoms): from 9 s (256 k-points, light settings) to 15 s (648 k-points) on 4 vCPUs (AMD EPYC), summing to 63 s.", "r²SCAN relaxation (8 atoms, 294 k-points, 6 steps): 16 s on 4 vCPUs (AMD EPYC).", "r²SCAN relaxation (8 atoms, 648 k-points, 4 steps): 10 s on 16 vCPUs (AMD EPYC).", "r²SCAN single point with band energies (8 atoms, 294 k-points, bands at 160 k-points): 17 s on 4 vCPUs (AMD EPYC).", "r²SCAN single point with density of states (8 atoms, 128 k-points, 1,024-point k-mesh for the density of states): 17 s on 4 vCPUs (AMD EPYC).", "r²SCAN+SOC single point with density of states (8 atoms, 128 k-points, 1,024-point k-mesh for the density of states): 15 s on 16 vCPUs (AMD EPYC).", "Together these used 15 vCPU-minutes."]}}